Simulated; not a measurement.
{"formula": "ZrRuRhSn", "space_group": "F-43m", "property": "relaxed structure and formation energy", "method": {"name": "r²SCAN", "program": "dft", "known_error": "On alloys and other crystals with few anions or none in our tests, it missed measured formation enthalpies by 0.05 eV per atom and volumes by 1.5% on average. Its competing phases and elements may have used any of our builds. Put on one zero, their energies agreed within 0.13 meV per atom in nine of ten, but about one magnetic run in fifty ended in another state."}, "notes": ["A learned potential took the relaxation's first steps, and DFT finished it. No distortion of lower symmetry was looked for, except any that an order of spins or orbitals brings, so the crystal may be unstable against one.", "The values with spin–orbit coupling rest on a further run, with no atom moved and the spins started along c. All the others leave it out.", "The hull is built from a list of measured and predicted phases of these elements, in the same method. Most of those were relaxed by a learned potential and then loosely by DFT, which in a few left the potential's cell as it was.", "In our tests the cohesive energies of 22 transition metals missed by 0.4 eV per atom on average, and a compound carries its elements' errors in proportion.", "The states at the Fermi level are averaged over about 0.1 eV.", "Our list of phases has no other structure of this formula, so none was compared.", "r²SCAN puts grey tin, the reference for Sn, about 0.1 eV per atom too far below white tin, the metal (against the real difference in Mehl et al., arXiv:2010.07168). So a metal's formation energy can be about 0.1 eV too high for each Sn atom, as our fit to measured intermetallics also finds, with a wide scatter. That changes its energy above the hull only where elemental Sn is a competing phase.", "The magnetic orders were compared without spin–orbit coupling, which is strong on Ru, and can change which is lowest.", "r²SCAN can give a metal moments that are too large, or that the real one lacks, and can choose the wrong order."], "structure": {"cell": {"a": 6.472}, "sites": [["Zr", "4a", 0, 0, 0], ["Ru", "4c", 0.25, 0.25, 0.25], ["Rh", "4d", 0.75, 0.75, 0.75], ["Sn", "4b", 0.5, 0.5, 0.5]], "relaxed_in": "r²SCAN", "before_relaxation": {"source": "a calculated one from the Alexandria database", "space_group": "F-43m", "cell": {"a": 6.512}, "sites": [["Zr", "4a", 0, 0, 0], ["Ru", "4c", 0.25, 0.25, 0.25], ["Rh", "4d", 0.75, 0.75, 0.75], ["Sn", "4b", 0.5, 0.5, 0.5]]}}, "values": {"formation_energy_eV_per_atom": -0.686, "energy_above_hull_meV_per_atom": 62, "cohesive_energy_eV_per_atom": 5.86, "band_gap_eV": 0.0, "states_at_fermi_level_per_eV_per_atom": 0.38, "unenhanced_sommerfeld_coefficient_mJ_per_K2_per_mol_of_atoms": 0.89, "density_g_per_cm3": 10.14, "volume_Å3_per_atom": 16.95, "magnetic_order": "ferromagnetic", "kind_of_order_is_decided_in_this_method": true, "net_moment_μB_per_formula_unit": 1.0, "formation_energy_with_spin_orbit_eV_per_atom": -0.683, "band_gap_with_spin_orbit_eV": 0.0, "states_at_fermi_level_with_spin_orbit_per_eV_per_atom": 0.39, "dimensions_of_bonding": 3, "is_polar": false, "nearest_neighbours_Å": {"Ru–Sn": 2.8, "Zr–Rh": 2.8, "Zr–Ru": 2.8}, "neighbours": {"Zr": "4 Ru at 2.80 Å, 4 Rh at 2.80 Å and 6 Sn at 3.24 Å", "Ru": "4 Zr at 2.80 Å, 4 Sn at 2.80 Å and 6 Rh at 3.24 Å", "Rh": "4 Zr at 2.80 Å, 4 Sn at 2.80 Å and 6 Ru at 3.24 Å", "Sn": "4 Ru at 2.80 Å, 4 Rh at 2.80 Å and 6 Zr at 3.24 Å"}, "lowest_mixture_of_other_formulas": [{"formula": "Ru2ZrSn", "space_group": "Fm-3m", "share_of_atoms": 0.5, "formation_energy_eV_per_atom": -0.655, "structure_is_from": "the Materials Project"}, {"formula": "Zr2Rh3Sn2", "space_group": "R3m", "share_of_atoms": 0.292, "formation_energy_eV_per_atom": -0.867, "structure_is_by_analogy": true}, {"formula": "Zr2Rh5Sn", "space_group": "Pbam", "share_of_atoms": 0.167, "formation_energy_eV_per_atom": -0.885, "structure_is_from": "Alexandria"}, {"formula": "RhSn", "space_group": "Pnma", "share_of_atoms": 0.042, "formation_energy_eV_per_atom": -0.488, "structure_is_by_analogy": true}], "energy_above_that_mixture_meV_per_atom": 62}, "notes_on_the_results": {"notes": ["The formation energy is relative to ω-Zr (lower in r²SCAN than its usual form), hcp Ru, fcc Rh and grey Sn.", "The RhSn in the mixture lies 27 meV per atom below a measured form, which is in space group P2_13 (COD 1538742)."]}, "run_times": {"relaxation_and_ground_state": ["The learned potential PET-MAD, first guess at the structure, which DFT may not use (4 atoms): 9 s on 4 vCPUs (AMD EPYC).", "r²SCAN single point, 7 runs: from 5 s (4 atoms, 9×9×9 k-mesh, light settings) to 34 s (8 atoms, 432 k-points, spin-polarised, light settings) on 4 vCPUs (AMD EPYC), summing to 97 s.", "r²SCAN single point, 5 runs (spin-polarised): from 15 s (16 atoms, 216 k-points, light settings) to 52 s (16 atoms, 864 k-points) on 16 vCPUs (AMD EPYC), summing to 2.3 min.", "r²SCAN relaxation (4 atoms, 8×8×8 k-mesh, spin-polarised, 4 steps): 12 s on 4 vCPUs (AMD EPYC).", "r²SCAN relaxation, 4 runs (spin-polarised): from 9 s (4 atoms, 3,456 k-points, 2 steps) to 50 s (16 atoms, 128 k-points, 7 steps) on 16 vCPUs (AMD EPYC), summing to 91 s.", "r²SCAN single point, 2 runs (8 atoms, 432 k-points, spin-polarised, light settings): 56 to 58 s each on 4 vCPUs (AMD EPYC).", "r²SCAN single point with band energies, 3 runs (4 atoms, 3,456 k-points, spin-polarised): from 19 s (bands at 8 k-points) to 27 s (bands at 108 k-points) on 4 vCPUs (Intel Xeon), summing to 68 s.", "r²SCAN single point with density of states (4 atoms, 2,000 k-points, spin-polarised): 20 s on 4 vCPUs (Intel Xeon).", "r²SCAN+SOC single point with density of states (4 atoms, 2,000 k-points): 33 s on 16 vCPUs (AMD EPYC).", "Together these used 91 vCPU-minutes."]}}